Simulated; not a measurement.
{"material": "amorphous Ta₀.₆Si₀.₄O₁.₄N₀.₆ on 4H-SiC", "family": "amorphous insulators on GaN and silicon carbide", "design": {"channel": "4H-SiC", "host": "Ta", "guest": "Si", "share": 0.4, "nitrogen": 0.3}, "what": "one periodic stack of amorphous Ta₀.₆Si₀.₄O₁.₄N₀.₆ and 4H-SiC(0001), with two interfaces", "formula": "Ta21C120H24N25O55Si134", "method": "Quenched from the melt with the learned potential PET-MAD, and partly relaxed in r²SCAN with the channel's inner planes held. The barriers use this stack's line-up, HSE06 edges for the channel, and dielectric-dependent PBE0 edges for the vibrating glass. The channel is two mirrored halves, whose backs are capped with hydrogen and face each other across a gap.", "check_against_measurements": {"summary": "Barriers for holes were compared with 18 photoemission values from three groups, mostly of simple oxides on GaN. A change of insulator within one group's values was 0.63 eV off, against 1.03 eV for predicting no change, but among the metal oxides alone it was hardly better than predicting no change. Barriers for electrons failed the same check (1.6 eV off, no better than no change), and oxynitrides, the interface's own dipole and the other properties are unchecked.", "properties": {"barrier for holes": {"bar": "missed, with an error in a change of 0.63 eV, where 0.5 was allowed and predicting no change gives 1.03", "least_change_taken_as_resolved": "0.65 eV"}}, "failed": {"barrier for electrons": "an error in a change of 1.63 eV, against a bar of 0.50 and 1.60 for predicting no change"}}, "known_limit": "Against 12 measured cases on GaN and SiC, ten of this method's conduction edges were within about 0.8 eV, as often high as low. MgO's was about 3 eV too low, and that of an oxide of Al and Ti 1.5 eV too high. So a change in the barrier for electrons between insulators was no better than predicting none.", "caveats": ["By our own rule, a cell is partly crystallised if its cations' strongest Bragg peak is over half a perfect crystal's. Glassy ones have 0.15 to 0.4 of it, and some lie between.", "The hybrid's gaps of these glasses can miss those of real films by about 2 eV either way. Silica's is 9.9 eV against a measured 8.9 (Afanas'ev and Stesmans, 2000), and MgO's barriers on GaN are 2.3 eV for holes and 0.1 for electrons, against a measured 1.2 and 2.8 (Supardan and colleagues, 2019)."], "quench_ps": 13.8, "partly_crystallised": false, "strongest_bragg_peak_of_the_cations": 0.223, "barriers_ev": {"electrons": 0.126, "holes": 1.227}, "r2scan_gap_at_one_k_point_ev": 0.767, "largest_force_left_ev_angstrom": 0.065, "structure_from_learned_potential": {"lattice_angstrom": [[9.228, 5.328, 0.0], [-9.228, 5.328, 0.0], [0.0, 0.0, 45.795]], "sites_fractional": [["Si", 0.0039, 0.4987, 0.5992], ["Si", 0.169, 0.8357, 0.6002], ["Si", 0.9969, 0.9994, 0.5969], ["Si", 0.1663, 0.3389, 0.5943], ["Si", 0.3466, 0.6769, 0.6017], ["Si", 0.3264, 0.1629, 0.6], ["Si", 0.4888, 0.4937, 0.5971], ["Si", 0.6632, 0.8392, 0.5961], ["Si", 0.497, 0.0052, 0.5991], ["Si", 0.6627, 0.3387, 0.6007], ["Si", 0.8243, 0.6659, 0.5994], ["Si", 0.8369, 0.1694, 0.5946], ["C", 0.1707, 0.6684, 0.5874], ["C", 0.3301, 0.0016, 0.5846], ["C", 0.1646, 0.1679, 0.5845], ["C", 0.3326, 0.5056, 0.5838], ["C", 0.499, 0.8406, 0.5838], ["C", 0.4951, 0.3298, 0.585], ["C", 0.659, 0.6652, 0.5849], ["C", 0.8336, 0.0014, 0.5822], ["C", 0.6678, 0.1724, 0.5864], ["C", 0.8339, 0.502, 0.5868], ["C", 0.9973, 0.8308, 0.5863], ["C", 0.9996, 0.336, 0.5823], ["Si", 0.1681, 0.6673, 0.5447], ["Si", 0.3326, 0.0002, 0.5437], ["Si", 0.1667, 0.1665, 0.5432], ["Si", 0.3338, 0.5021, 0.543], ["Si", 0.4988, 0.8343, 0.5433], ["Si", 0.499, 0.332, 0.5437], ["Si", 0.6651, 0.666, 0.5434], ["Si", 0.8334, 0.0001, 0.5421], ["Si", 0.6662, 0.1678, 0.5439], ["Si", 0.8335, 0.5004, 0.5443], ["Si", 0.9995, 0.8323, 0.544], ["Si", 0.9999, 0.3341, 0.542], ["C", 0.1667, 0.5, 0.5298], ["C", 0.3333, 0.8333, 0.5298], ["C", 0.1667, 1.0, 0.5298], ["C", 0.3333, 0.3333, 0.5298], ["C", 0.5, 0.6667, 0.5298], ["C", 0.5, 0.1667, 0.5298], ["C", 0.6667, 0.5, 0.5298], ["C", 0.8333, 0.8333, 0.5298], ["C", 0.6667, 1.0, 0.5298], ["C", 0.8333, 0.3333, 0.5298], ["C", 0.0, 0.6667, 0.5298], ["C", 0.0, 0.1667, 0.5298], ["Si", 0.1667, 0.5, 0.4885], ["Si", 0.3333, 0.8333, 0.4885], ["Si", 0.1667, 1.0, 0.4885], ["Si", 0.3333, 0.3333, 0.4885], ["Si", 0.5, 0.6667, 0.4885], ["Si", 0.5, 0.1667, 0.4885], ["Si", 0.6667, 0.5, 0.4885], ["Si", 0.8333, 0.8333, 0.4885], ["Si", 0.6667, 1.0, 0.4885], ["Si", 0.8333, 0.3333, 0.4885], ["Si", 0.0, 0.6667, 0.4885], ["Si", 0.0, 0.1667, 0.4885], ["C", 0.1667, 0.6667, 0.4747], ["C", 0.3333, 0.0, 0.4747], ["C", 0.1667, 0.1667, 0.4747], ["C", 0.3333, 0.5, 0.4747], ["C", 0.5, 0.8333, 0.4747], ["C", 0.5, 0.3333, 0.4747], ["C", 0.6667, 0.6667, 0.4747], ["C", 0.8333, 0.0, 0.4747], ["C", 0.6667, 0.1667, 0.4747], ["C", 0.8333, 0.5, 0.4747], ["C", 0.0, 0.8333, 0.4747], ["C", 0.0, 0.3333, 0.4747], ["Si", 0.1667, 0.6667, 0.4335], ["Si", 0.3333, 0.0, 0.4335], ["Si", 0.1667, 0.1667, 0.4335], ["Si", 0.3333, 0.5, 0.4335], ["Si", 0.5, 0.8333, 0.4335], ["Si", 0.5, 0.3333, 0.4335], ["Si", 0.6667, 0.6667, 0.4335], ["Si", 0.8333, 0.0, 0.4335], ["Si", 0.6667, 0.1667, 0.4335], ["Si", 0.8333, 0.5, 0.4335], ["Si", 0.0, 0.8333, 0.4335], ["Si", 0.0, 0.3333, 0.4335], ["C", 1.0, 0.5, 0.4198], ["C", 0.1667, 0.8333, 0.4198], ["C", 0.0, 0.0, 0.4198], ["C", 0.1667, 0.3333, 0.4198], ["C", 0.3333, 0.6667, 0.4198], ["C", 0.3333, 0.1667, 0.4198], ["C", 0.5, 0.5, 0.4198], ["C", 0.6667, 0.8333, 0.4198], ["C", 0.5, 1.0, 0.4198], ["C", 0.6667, 0.3333, 0.4198], ["C", 0.8333, 0.6667, 0.4198], ["C", 0.8333, 0.1667, 0.4198], ["Si", 1.0, 0.5, 0.3785], ["Si", 0.1667, 0.8333, 0.3785], ["Si", 0.0, 0.0, 0.3785], ["Si", 0.1667, 0.3333, 0.3785], ["Si", 0.3333, 0.6667, 0.3785], ["Si", 0.3333, 0.1667, 0.3785], ["Si", 0.5, 0.5, 0.3785], ["Si", 0.6667, 0.8333, 0.3785], ["Si", 0.5, 1.0, 0.3785], ["Si", 0.6667, 0.3333, 0.3785], ["Si", 0.8333, 0.6667, 0.3785], ["Si", 0.8333, 0.1667, 0.3785], ["C", 0.1667, 0.6667, 0.3647], ["C", 0.3333, 0.0, 0.3647], ["C", 0.1667, 0.1667, 0.3647], ["C", 0.3333, 0.5, 0.3647], ["C", 0.5, 0.8333, 0.3647], ["C", 0.5, 0.3333, 0.3647], ["C", 0.6667, 0.6667, 0.3647], ["C", 0.8333, 0.0, 0.3647], ["C", 0.6667, 0.1667, 0.3647], ["C", 0.8333, 0.5, 0.3647], ["C", 0.0, 0.8333, 0.3647], ["C", 0.0, 0.3333, 0.3647], ["H", 0.1667, 0.6667, 0.3414], ["H", 0.3333, 0.0, 0.3414], ["H", 0.1667, 0.1667, 0.3414], ["H", 0.3333, 0.5, 0.3414], ["H", 0.5, 0.8333, 0.3414], ["H", 0.5, 0.3333, 0.3414], ["H", 0.6667, 0.6667, 0.3414], ["H", 0.8333, 0.0, 0.3414], ["H", 0.6667, 0.1667, 0.3414], ["H", 0.8333, 0.5, 0.3414], ["H", 0.0, 0.8333, 0.3414], ["H", 0.0, 0.3333, 0.3414], ["Si", 0.0105, 0.5097, 0.9963], ["Si", 0.1686, 0.8388, 0.0005], ["Si", 0.9997, 0.0068, 0.9995], ["Si", 0.1641, 0.3349, 0.9991], ["Si", 0.3382, 0.6734, 0.9995], ["Si", 0.3331, 0.171, 0.9977], ["Si", 0.502, 0.5039, 0.0002], ["Si", 0.6664, 0.8392, 0.9995], ["Si", 0.4983, 0.0067, 0.9979], ["Si", 0.6682, 0.3371, 0.001], ["Si", 0.8349, 0.6698, 0.0005], ["Si", 0.8332, 0.1716, 0.0011], ["C", 0.1707, 0.6721, 0.0133], ["C", 0.3342, 0.0047, 0.0132], ["C", 0.1672, 0.1708, 0.013], ["C", 0.3328, 0.5016, 0.0123], ["C", 0.5018, 0.8411, 0.0132], ["C", 0.5009, 0.3375, 0.0141], ["C", 0.6679, 0.6721, 0.0134], ["C", 0.8329, 0.0033, 0.014], ["C", 0.6653, 0.1687, 0.0134], ["C", 0.8391, 0.5035, 0.0129], ["C", 0.0003, 0.839, 0.0132], ["C", 0.0016, 0.3399, 0.0132], ["Si", 0.1671, 0.6672, 0.0545], ["Si", 0.334, 0.0009, 0.0545], ["Si", 0.1671, 0.1676, 0.0545], ["Si", 0.3328, 0.4996, 0.0545], ["Si", 0.5001, 0.8354, 0.0546], ["Si", 0.4998, 0.3339, 0.0548], ["Si", 0.6669, 0.6676, 0.0549], ["Si", 0.8332, 0.0002, 0.055], ["Si", 0.6658, 0.1664, 0.0549], ["Si", 0.835, 0.5005, 0.0545], ["Si", 0.0, 0.8346, 0.0548], ["Si", 0.0005, 0.3353, 0.0546], ["C", 0.1667, 0.5, 0.0686], ["C", 0.3333, 0.8333, 0.0686], ["C", 0.1667, 1.0, 0.0686], ["C", 0.3333, 0.3333, 0.0686], ["C", 0.5, 0.6667, 0.0686], ["C", 0.5, 0.1667, 0.0686], ["C", 0.6667, 0.5, 0.0686], ["C", 0.8333, 0.8333, 0.0686], ["C", 0.6667, 1.0, 0.0686], ["C", 0.8333, 0.3333, 0.0686], ["C", 0.0, 0.6667, 0.0686], ["C", 0.0, 0.1667, 0.0686], ["Si", 0.1667, 0.5, 0.11], ["Si", 0.3333, 0.8333, 0.11], ["Si", 0.1667, 1.0, 0.11], ["Si", 0.3333, 0.3333, 0.11], ["Si", 0.5, 0.6667, 0.11], ["Si", 0.5, 0.1667, 0.11], ["Si", 0.6667, 0.5, 0.11], ["Si", 0.8333, 0.8333, 0.11], ["Si", 0.6667, 1.0, 0.11], ["Si", 0.8333, 0.3333, 0.11], ["Si", 0.0, 0.6667, 0.11], ["Si", 0.0, 0.1667, 0.11], ["C", 0.1667, 0.6667, 0.1237], ["C", 0.3333, 0.0, 0.1237], ["C", 0.1667, 0.1667, 0.1237], ["C", 0.3333, 0.5, 0.1237], ["C", 0.5, 0.8333, 0.1237], ["C", 0.5, 0.3333, 0.1237], ["C", 0.6667, 0.6667, 0.1237], ["C", 0.8333, 0.0, 0.1237], ["C", 0.6667, 0.1667, 0.1237], ["C", 0.8333, 0.5, 0.1237], ["C", 0.0, 0.8333, 0.1237], ["C", 0.0, 0.3333, 0.1237], ["Si", 0.1667, 0.6667, 0.165], ["Si", 0.3333, 0.0, 0.165], ["Si", 0.1667, 0.1667, 0.165], ["Si", 0.3333, 0.5, 0.165], ["Si", 0.5, 0.8333, 0.165], ["Si", 0.5, 0.3333, 0.165], ["Si", 0.6667, 0.6667, 0.165], ["Si", 0.8333, 0.0, 0.165], ["Si", 0.6667, 0.1667, 0.165], ["Si", 0.8333, 0.5, 0.165], ["Si", 0.0, 0.8333, 0.165], ["Si", 0.0, 0.3333, 0.165], ["C", 1.0, 0.5, 0.1786], ["C", 0.1667, 0.8333, 0.1786], ["C", 0.0, 0.0, 0.1786], ["C", 0.1667, 0.3333, 0.1786], ["C", 0.3333, 0.6667, 0.1786], ["C", 0.3333, 0.1667, 0.1786], ["C", 0.5, 0.5, 0.1786], ["C", 0.6667, 0.8333, 0.1786], ["C", 0.5, 1.0, 0.1786], ["C", 0.6667, 0.3333, 0.1786], ["C", 0.8333, 0.6667, 0.1786], ["C", 0.8333, 0.1667, 0.1786], ["Si", 1.0, 0.5, 0.2199], ["Si", 0.1667, 0.8333, 0.2199], ["Si", 0.0, 0.0, 0.2199], ["Si", 0.1667, 0.3333, 0.2199], ["Si", 0.3333, 0.6667, 0.2199], ["Si", 0.3333, 0.1667, 0.2199], ["Si", 0.5, 0.5, 0.2199], ["Si", 0.6667, 0.8333, 0.2199], ["Si", 0.5, 1.0, 0.2199], ["Si", 0.6667, 0.3333, 0.2199], ["Si", 0.8333, 0.6667, 0.2199], ["Si", 0.8333, 0.1667, 0.2199], ["C", 0.1667, 0.6667, 0.2337], ["C", 0.3333, 0.0, 0.2337], ["C", 0.1667, 0.1667, 0.2337], ["C", 0.3333, 0.5, 0.2337], ["C", 0.5, 0.8333, 0.2337], ["C", 0.5, 0.3333, 0.2337], ["C", 0.6667, 0.6667, 0.2337], ["C", 0.8333, 0.0, 0.2337], ["C", 0.6667, 0.1667, 0.2337], ["C", 0.8333, 0.5, 0.2337], ["C", 0.0, 0.8333, 0.2337], ["C", 0.0, 0.3333, 0.2337], ["H", 0.1667, 0.6667, 0.2571], ["H", 0.3333, 0.0, 0.2571], ["H", 0.1667, 0.1667, 0.2571], ["H", 0.3333, 0.5, 0.2571], ["H", 0.5, 0.8333, 0.2571], ["H", 0.5, 0.3333, 0.2571], ["H", 0.6667, 0.6667, 0.2571], ["H", 0.8333, 0.0, 0.2571], ["H", 0.6667, 0.1667, 0.2571], ["H", 0.8333, 0.5, 0.2571], ["H", 0.0, 0.8333, 0.2571], ["H", 0.0, 0.3333, 0.2571], ["N", 0.9988, 0.0007, 0.7192], ["O", 0.6115, 0.2473, 0.8504], ["Ta", 0.4848, 0.6022, 0.7163], ["O", 0.9753, 0.167, 0.8551], ["Ta", 0.678, 0.4012, 0.88], ["O", 0.8887, 0.3237, 0.6755], ["N", 0.1579, 0.1381, 0.8127], ["Si", 0.0729, 0.9594, 0.8876], ["O", 0.6487, 0.3652, 0.636], ["O", 0.4521, 0.1408, 0.6908], ["Ta", 0.6625, 0.4904, 0.9438], ["N", 0.3099, 0.8334, 0.7454], ["O", 0.0921, 0.349, 0.812], ["O", 0.4051, 0.8612, 0.679], ["Ta", 0.5072, 0.8945, 0.7498], ["O", 0.3006, 0.1488, 0.7366], ["O", 0.7911, 0.5436, 0.8476], ["N", 0.0693, 0.2252, 0.6753], ["O", 0.0663, 0.8529, 0.9124], ["Si", 0.9397, 0.576, 0.8317], ["Si", 0.4609, 0.5508, 0.7788], ["O", 0.8846, 0.422, 0.8136], ["N", 0.3559, 0.6815, 0.9626], ["N", 0.3418, 0.1732, 0.9614], ["Ta", 0.0378, 0.915, 0.8132], ["O", 0.0874, 0.6278, 0.9076], ["Si", 0.9831, 0.1699, 0.951], ["O", 0.6552, 0.8458, 0.9634], ["O", 0.5937, 0.8989, 0.7878], ["Ta", 0.2745, 0.2918, 0.6589], ["O", 0.1513, 0.8339, 0.9648], ["O", 0.3975, 0.6975, 0.6357], ["O", 0.4039, 0.6491, 0.761], ["N", 0.5084, 0.6104, 0.8144], ["Ta", 0.2135, 0.623, 0.7402], ["N", 0.0847, 0.5111, 0.7681], ["Ta", 0.0095, 0.6939, 0.94], ["O", 0.0866, 0.9198, 0.8539], ["O", 0.8755, 0.1716, 0.6312], ["Ta", 0.3505, 0.3301, 0.8947], ["N", 0.3014, 0.154, 0.6383], ["O", 0.9529, 0.1614, 0.9166], ["N", 0.8453, 0.8704, 0.8067], ["Ta", 0.6066, 0.2966, 0.8107], ["O", 0.9927, 0.0311, 0.9637], ["Si", 0.4889, 0.1852, 0.9472], ["O", 0.78, 0.6484, 0.6347], ["N", 0.7854, 0.993, 0.6805], ["Ta", 0.56, 0.8243, 0.6689], ["O", 0.1175, 0.4269, 0.8963], ["Ta", 0.5136, 0.8609, 0.9395], ["O", 0.7675, 0.5361, 0.6905], ["Si", 0.0059, 0.3177, 0.6518], ["O", 0.3374, 0.4575, 0.9195], ["O", 0.0601, 0.5762, 0.8533], ["O", 0.6904, 0.9373, 0.8514], ["Ta", 0.3311, 0.9765, 0.6655], ["O", 0.901, 0.9244, 0.8875], ["N", 0.5224, 0.293, 0.9135], ["Si", 0.4324, 0.247, 0.7135], ["O", 0.3688, 0.7368, 0.9103], ["O", 0.0097, 0.7182, 0.8112], ["Ta", 0.8314, 0.0488, 0.8848], ["O", 0.1648, 0.3534, 0.6306], ["O", 0.7236, 0.4744, 0.7848], ["O", 0.5236, 0.5179, 0.9641], ["N", 0.4257, 0.3726, 0.689], ["N", 0.6548, 0.3281, 0.9631], ["Ta", 0.2246, 0.5638, 0.93], ["Si", 0.0197, 0.4903, 0.8843], ["O", 0.9221, 0.7075, 0.7388], ["O", 0.3505, 0.3854, 0.7688], ["O", 0.9767, 0.9952, 0.6326], ["N", 0.4995, 0.0217, 0.9576], ["O", 0.1878, 0.8518, 0.6355], ["O", 0.6354, 0.0922, 0.7398], ["O", 0.6001, 0.6009, 0.7529], ["Si", 0.94, 0.1009, 0.7014], ["O", 0.8443, 0.1718, 0.9654], ["Si", 0.9866, 0.383, 0.7929], ["O", 0.5703, 0.3615, 0.7325], ["Si", 0.1233, 0.2507, 0.8351], ["N", 0.8235, 0.3897, 0.7336], ["O", 0.7897, 0.5587, 0.91], ["Ta", 0.7462, 0.526, 0.7472], ["N", 0.8335, 0.6542, 0.9627], ["O", 0.0943, 0.6091, 0.7056], ["O", 0.0105, 0.4625, 0.6341], ["N", 0.2775, 0.3632, 0.8546], ["Si", 0.8399, 0.004, 0.6462], ["Si", 0.8013, 0.2228, 0.7445], ["O", 0.4861, 0.0209, 0.634], ["O", 0.1452, 0.9639, 0.7747], ["Ta", 0.3179, 0.191, 0.7834], ["Ta", 0.0959, 0.9148, 0.7318], ["O", 0.6579, 0.9655, 0.9087], ["O", 0.8506, 0.2351, 0.7781], ["N", 0.5762, 0.6509, 0.6771], ["N", 0.46, 0.3439, 0.8142], ["O", 0.2875, 0.528, 0.712], ["O", 0.9115, 0.1976, 0.7249], ["N", 0.5338, 0.4648, 0.8705], ["N", 0.0435, 0.5389, 0.9583], ["N", 0.4729, 0.1437, 0.7871], ["Ta", 0.9053, 0.4748, 0.6978], ["Ta", 0.6299, 0.5114, 0.6602], ["O", 0.4562, 0.4604, 0.633], ["O", 0.1961, 0.1293, 0.8935], ["O", 0.1335, 0.3191, 0.9622], ["O", 0.8486, 0.3718, 0.8847], ["Ta", 0.6624, 0.8301, 0.8179], ["Si", 0.4464, 0.4573, 0.8388], ["N", 0.6814, 0.8774, 0.632], ["O", 0.1806, 0.9136, 0.6945], ["N", 0.5488, 0.8053, 0.7159]]}, "structure_after_r2scan": {"lattice_angstrom": [[9.228, 5.328, 0.0], [-9.228, 5.328, 0.0], [0.0, 0.0, 45.795]], "sites_fractional": [["Si", 0.0039, 0.4938, 0.6002], ["Si", 0.17, 0.8314, 0.6004], ["Si", 0.998, 0.9954, 0.5971], ["Si", 0.1678, 0.3357, 0.5949], ["Si", 0.348, 0.672, 0.6019], ["Si", 0.3278, 0.1593, 0.6003], ["Si", 0.4906, 0.4902, 0.5974], ["Si", 0.664, 0.8354, 0.5966], ["Si", 0.4982, 0.0009, 0.599], ["Si", 0.6642, 0.3343, 0.6002], ["Si", 0.8271, 0.6629, 0.5993], ["Si", 0.8376, 0.1649, 0.5953], ["C", 0.1709, 0.6638, 0.5879], ["C", 0.3311, 0.9981, 0.5848], ["C", 0.1655, 0.165, 0.5849], ["C", 0.3339, 0.5017, 0.5841], ["C", 0.4998, 0.8366, 0.584], ["C", 0.4965, 0.3269, 0.585], ["C", 0.6607, 0.6623, 0.5853], ["C", 0.8342, 0.9981, 0.5825], ["C", 0.669, 0.1686, 0.5865], ["C", 0.8356, 0.4989, 0.5869], ["C", 0.9991, 0.8281, 0.5862], ["C", 0.0004, 0.3321, 0.5829], ["Si", 0.168, 0.6663, 0.5449], ["Si", 0.3327, 0.9997, 0.5438], ["Si", 0.1668, 0.166, 0.5433], ["Si", 0.334, 0.5014, 0.5431], ["Si", 0.4989, 0.8336, 0.5434], ["Si", 0.499, 0.3314, 0.5437], ["Si", 0.6651, 0.6655, 0.5436], ["Si", 0.8334, 0.9997, 0.5423], ["Si", 0.6667, 0.1671, 0.5439], ["Si", 0.8341, 0.5, 0.5444], ["Si", 0.9999, 0.8317, 0.544], ["Si", 0.0, 0.3335, 0.5424], ["C", 0.1667, 0.5, 0.5298], ["C", 0.3333, 0.8333, 0.5298], ["C", 0.1667, 1.0, 0.5298], ["C", 0.3333, 0.3333, 0.5298], ["C", 0.5, 0.6667, 0.5298], ["C", 0.5, 0.1667, 0.5298], ["C", 0.6667, 0.5, 0.5298], ["C", 0.8333, 0.8333, 0.5298], ["C", 0.6667, 1.0, 0.5298], ["C", 0.8333, 0.3333, 0.5298], ["C", 0.0, 0.6667, 0.5298], ["C", 0.0, 0.1667, 0.5298], ["Si", 0.1667, 0.5, 0.4885], ["Si", 0.3333, 0.8333, 0.4885], ["Si", 0.1667, 1.0, 0.4885], ["Si", 0.3333, 0.3333, 0.4885], ["Si", 0.5, 0.6667, 0.4885], ["Si", 0.5, 0.1667, 0.4885], ["Si", 0.6667, 0.5, 0.4885], ["Si", 0.8333, 0.8333, 0.4885], ["Si", 0.6667, 1.0, 0.4885], ["Si", 0.8333, 0.3333, 0.4885], ["Si", 0.0, 0.6667, 0.4885], ["Si", 0.0, 0.1667, 0.4885], ["C", 0.1667, 0.6667, 0.4747], ["C", 0.3333, 0.0, 0.4747], ["C", 0.1667, 0.1667, 0.4747], ["C", 0.3333, 0.5, 0.4747], ["C", 0.5, 0.8333, 0.4747], ["C", 0.5, 0.3333, 0.4747], ["C", 0.6667, 0.6667, 0.4747], ["C", 0.8333, 0.0, 0.4747], ["C", 0.6667, 0.1667, 0.4747], ["C", 0.8333, 0.5, 0.4747], ["C", 0.0, 0.8333, 0.4747], ["C", 0.0, 0.3333, 0.4747], ["Si", 0.1667, 0.6667, 0.4335], ["Si", 0.3333, 0.0, 0.4335], ["Si", 0.1667, 0.1667, 0.4335], ["Si", 0.3333, 0.5, 0.4335], ["Si", 0.5, 0.8333, 0.4335], ["Si", 0.5, 0.3333, 0.4335], ["Si", 0.6667, 0.6667, 0.4335], ["Si", 0.8333, 0.0, 0.4335], ["Si", 0.6667, 0.1667, 0.4335], ["Si", 0.8333, 0.5, 0.4335], ["Si", 0.0, 0.8333, 0.4335], ["Si", 0.0, 0.3333, 0.4335], ["C", 1.0, 0.5, 0.4198], ["C", 0.1667, 0.8333, 0.4198], ["C", 0.0, 0.0, 0.4198], ["C", 0.1667, 0.3333, 0.4198], ["C", 0.3333, 0.6667, 0.4198], ["C", 0.3333, 0.1667, 0.4198], ["C", 0.5, 0.5, 0.4198], ["C", 0.6667, 0.8333, 0.4198], ["C", 0.5, 1.0, 0.4198], ["C", 0.6667, 0.3333, 0.4198], ["C", 0.8333, 0.6667, 0.4198], ["C", 0.8333, 0.1667, 0.4198], ["Si", 1.0, 0.5, 0.3785], ["Si", 0.1667, 0.8333, 0.3785], ["Si", 0.0, 0.0, 0.3785], ["Si", 0.1667, 0.3333, 0.3785], ["Si", 0.3333, 0.6667, 0.3785], ["Si", 0.3333, 0.1667, 0.3785], ["Si", 0.5, 0.5, 0.3785], ["Si", 0.6667, 0.8333, 0.3785], ["Si", 0.5, 1.0, 0.3785], ["Si", 0.6667, 0.3333, 0.3785], ["Si", 0.8333, 0.6667, 0.3785], ["Si", 0.8333, 0.1667, 0.3785], ["C", 0.1667, 0.6667, 0.3647], ["C", 0.3333, 0.0, 0.3647], ["C", 0.1667, 0.1667, 0.3647], ["C", 0.3333, 0.5, 0.3647], ["C", 0.5, 0.8333, 0.3647], ["C", 0.5, 0.3333, 0.3647], ["C", 0.6667, 0.6667, 0.3647], ["C", 0.8333, 0.0, 0.3647], ["C", 0.6667, 0.1667, 0.3647], ["C", 0.8333, 0.5, 0.3647], ["C", 0.0, 0.8333, 0.3647], ["C", 0.0, 0.3333, 0.3647], ["H", 0.1667, 0.6667, 0.3414], ["H", 0.3333, 0.0, 0.3414], ["H", 0.1667, 0.1667, 0.3414], ["H", 0.3333, 0.5, 0.3414], ["H", 0.5, 0.8333, 0.3414], ["H", 0.5, 0.3333, 0.3414], ["H", 0.6667, 0.6667, 0.3414], ["H", 0.8333, 0.0, 0.3414], ["H", 0.6667, 0.1667, 0.3414], ["H", 0.8333, 0.5, 0.3414], ["H", 0.0, 0.8333, 0.3414], ["H", 0.0, 0.3333, 0.3414], ["Si", 0.0003, 0.5019, 0.9998], ["Si", 0.1647, 0.8327, 0.0002], ["Si", 0.9998, 0.0036, 0.9999], ["Si", 0.163, 0.3322, 0.9993], ["Si", 0.3337, 0.6682, 0.998], ["Si", 0.3336, 0.1675, 0.9974], ["Si", 0.5016, 0.5007, 0.0007], ["Si", 0.6667, 0.8356, 0.0009], ["Si", 0.4984, 0.0029, 0.9983], ["Si", 0.6664, 0.3346, 0.0016], ["Si", 0.8324, 0.6657, 0.0006], ["Si", 0.8337, 0.1686, 0.0011], ["C", 0.1689, 0.6681, 0.0135], ["C", 0.3323, 0.9999, 0.0128], ["C", 0.1676, 0.1684, 0.0129], ["C", 0.332, 0.4998, 0.0119], ["C", 0.4991, 0.8357, 0.0127], ["C", 0.4988, 0.334, 0.0144], ["C", 0.6669, 0.6693, 0.0138], ["C", 0.8325, 0.0005, 0.0142], ["C", 0.6655, 0.166, 0.0133], ["C", 0.8332, 0.5004, 0.0146], ["C", 0.9985, 0.8355, 0.0131], ["C", 0.9999, 0.3349, 0.0141], ["Si", 0.1676, 0.6669, 0.0546], ["Si", 0.3334, 0.9999, 0.0543], ["Si", 0.1674, 0.1671, 0.0544], ["Si", 0.3324, 0.4994, 0.0543], ["Si", 0.4991, 0.8341, 0.0545], ["Si", 0.4992, 0.3332, 0.0549], ["Si", 0.6671, 0.6671, 0.0551], ["Si", 0.8332, 0.9998, 0.0551], ["Si", 0.666, 0.166, 0.0549], ["Si", 0.8332, 0.4999, 0.0552], ["Si", 0.9996, 0.8339, 0.0547], ["Si", 0.0002, 0.3338, 0.055], ["C", 0.1667, 0.5, 0.0686], ["C", 0.3333, 0.8333, 0.0686], ["C", 0.1667, 1.0, 0.0686], ["C", 0.3333, 0.3333, 0.0686], ["C", 0.5, 0.6667, 0.0686], ["C", 0.5, 0.1667, 0.0686], ["C", 0.6667, 0.5, 0.0686], ["C", 0.8333, 0.8333, 0.0686], ["C", 0.6667, 1.0, 0.0686], ["C", 0.8333, 0.3333, 0.0686], ["C", 0.0, 0.6667, 0.0686], ["C", 0.0, 0.1667, 0.0686], ["Si", 0.1667, 0.5, 0.11], ["Si", 0.3333, 0.8333, 0.11], ["Si", 0.1667, 1.0, 0.11], ["Si", 0.3333, 0.3333, 0.11], ["Si", 0.5, 0.6667, 0.11], ["Si", 0.5, 0.1667, 0.11], ["Si", 0.6667, 0.5, 0.11], ["Si", 0.8333, 0.8333, 0.11], ["Si", 0.6667, 1.0, 0.11], ["Si", 0.8333, 0.3333, 0.11], ["Si", 0.0, 0.6667, 0.11], ["Si", 0.0, 0.1667, 0.11], ["C", 0.1667, 0.6667, 0.1237], ["C", 0.3333, 0.0, 0.1237], ["C", 0.1667, 0.1667, 0.1237], ["C", 0.3333, 0.5, 0.1237], ["C", 0.5, 0.8333, 0.1237], ["C", 0.5, 0.3333, 0.1237], ["C", 0.6667, 0.6667, 0.1237], ["C", 0.8333, 0.0, 0.1237], ["C", 0.6667, 0.1667, 0.1237], ["C", 0.8333, 0.5, 0.1237], ["C", 0.0, 0.8333, 0.1237], ["C", 0.0, 0.3333, 0.1237], ["Si", 0.1667, 0.6667, 0.165], ["Si", 0.3333, 0.0, 0.165], ["Si", 0.1667, 0.1667, 0.165], ["Si", 0.3333, 0.5, 0.165], ["Si", 0.5, 0.8333, 0.165], ["Si", 0.5, 0.3333, 0.165], ["Si", 0.6667, 0.6667, 0.165], ["Si", 0.8333, 0.0, 0.165], ["Si", 0.6667, 0.1667, 0.165], ["Si", 0.8333, 0.5, 0.165], ["Si", 0.0, 0.8333, 0.165], ["Si", 0.0, 0.3333, 0.165], ["C", 1.0, 0.5, 0.1786], ["C", 0.1667, 0.8333, 0.1786], ["C", 0.0, 0.0, 0.1786], ["C", 0.1667, 0.3333, 0.1786], ["C", 0.3333, 0.6667, 0.1786], ["C", 0.3333, 0.1667, 0.1786], ["C", 0.5, 0.5, 0.1786], ["C", 0.6667, 0.8333, 0.1786], ["C", 0.5, 1.0, 0.1786], ["C", 0.6667, 0.3333, 0.1786], ["C", 0.8333, 0.6667, 0.1786], ["C", 0.8333, 0.1667, 0.1786], ["Si", 1.0, 0.5, 0.2199], ["Si", 0.1667, 0.8333, 0.2199], ["Si", 0.0, 0.0, 0.2199], ["Si", 0.1667, 0.3333, 0.2199], ["Si", 0.3333, 0.6667, 0.2199], ["Si", 0.3333, 0.1667, 0.2199], ["Si", 0.5, 0.5, 0.2199], ["Si", 0.6667, 0.8333, 0.2199], ["Si", 0.5, 1.0, 0.2199], ["Si", 0.6667, 0.3333, 0.2199], ["Si", 0.8333, 0.6667, 0.2199], ["Si", 0.8333, 0.1667, 0.2199], ["C", 0.1667, 0.6667, 0.2337], ["C", 0.3333, 0.0, 0.2337], ["C", 0.1667, 0.1667, 0.2337], ["C", 0.3333, 0.5, 0.2337], ["C", 0.5, 0.8333, 0.2337], ["C", 0.5, 0.3333, 0.2337], ["C", 0.6667, 0.6667, 0.2337], ["C", 0.8333, 0.0, 0.2337], ["C", 0.6667, 0.1667, 0.2337], ["C", 0.8333, 0.5, 0.2337], ["C", 0.0, 0.8333, 0.2337], ["C", 0.0, 0.3333, 0.2337], ["H", 0.1667, 0.6667, 0.2571], ["H", 0.3333, 0.0, 0.2571], ["H", 0.1667, 0.1667, 0.2571], ["H", 0.3333, 0.5, 0.2571], ["H", 0.5, 0.8333, 0.2571], ["H", 0.5, 0.3333, 0.2571], ["H", 0.6667, 0.6667, 0.2571], ["H", 0.8333, 0.0, 0.2571], ["H", 0.6667, 0.1667, 0.2571], ["H", 0.8333, 0.5, 0.2571], ["H", 0.0, 0.8333, 0.2571], ["H", 0.0, 0.3333, 0.2571], ["N", 0.0061, 0.9831, 0.7193], ["O", 0.6342, 0.221, 0.8508], ["Ta", 0.4868, 0.578, 0.7167], ["O", 0.993, 0.1335, 0.8555], ["Ta", 0.6967, 0.3753, 0.8805], ["O", 0.8986, 0.31, 0.6773], ["N", 0.1737, 0.1066, 0.8127], ["Si", 0.0818, 0.9266, 0.8877], ["O", 0.6533, 0.3565, 0.6358], ["O", 0.4587, 0.1256, 0.6902], ["Ta", 0.6639, 0.4879, 0.9434], ["N", 0.3198, 0.809, 0.7491], ["O", 0.0959, 0.3099, 0.8115], ["O", 0.4115, 0.8489, 0.6799], ["Ta", 0.5181, 0.8767, 0.7511], ["O", 0.3082, 0.1239, 0.7365], ["O", 0.8077, 0.5223, 0.8489], ["N", 0.0768, 0.2145, 0.6755], ["O", 0.0927, 0.8156, 0.9083], ["Si", 0.9565, 0.5557, 0.8331], ["Si", 0.4691, 0.5224, 0.7788], ["O", 0.9063, 0.4002, 0.8164], ["N", 0.3522, 0.6752, 0.9598], ["N", 0.3485, 0.1682, 0.9611], ["Ta", 0.0433, 0.8838, 0.812], ["O", 0.1124, 0.592, 0.9127], ["Si", 0.9886, 0.1666, 0.9509], ["O", 0.6587, 0.8413, 0.9643], ["O", 0.6013, 0.8724, 0.7889], ["Ta", 0.2853, 0.2899, 0.6591], ["O", 0.1427, 0.8194, 0.9647], ["O", 0.4001, 0.687, 0.6359], ["O", 0.4109, 0.6195, 0.7611], ["N", 0.5223, 0.5796, 0.8142], ["Ta", 0.2222, 0.6012, 0.7413], ["N", 0.0967, 0.4865, 0.7692], ["Ta", 0.007, 0.6651, 0.9409], ["O", 0.0725, 0.8887, 0.8531], ["O", 0.8776, 0.1637, 0.632], ["Ta", 0.3654, 0.295, 0.8931], ["N", 0.3061, 0.1497, 0.6389], ["O", 0.967, 0.1566, 0.9161], ["N", 0.8507, 0.8377, 0.8054], ["Ta", 0.6217, 0.2615, 0.8106], ["O", 0.9946, 0.0269, 0.9641], ["Si", 0.4959, 0.178, 0.9473], ["O", 0.7889, 0.6448, 0.6352], ["N", 0.7929, 0.9795, 0.6814], ["Ta", 0.5646, 0.8091, 0.6695], ["O", 0.1554, 0.4163, 0.8918], ["Ta", 0.5329, 0.8641, 0.9393], ["O", 0.767, 0.5177, 0.6911], ["Si", 0.0111, 0.3075, 0.6522], ["O", 0.3691, 0.4348, 0.9181], ["O", 0.0797, 0.5721, 0.856], ["O", 0.7074, 0.8999, 0.8531], ["Ta", 0.3375, 0.9625, 0.6652], ["O", 0.9154, 0.9035, 0.8938], ["N", 0.5331, 0.2653, 0.9121], ["Si", 0.4398, 0.2283, 0.7138], ["O", 0.4228, 0.7227, 0.9062], ["O", 0.0236, 0.6919, 0.811], ["Ta", 0.8499, 0.0278, 0.8854], ["O", 0.1683, 0.3506, 0.6315], ["O", 0.7388, 0.4445, 0.7849], ["O", 0.5259, 0.5139, 0.965], ["N", 0.4299, 0.3574, 0.691], ["N", 0.6543, 0.3273, 0.9637], ["Ta", 0.2802, 0.5579, 0.9238], ["Si", 0.0455, 0.4743, 0.8854], ["O", 0.9266, 0.684, 0.7386], ["O", 0.3584, 0.355, 0.7707], ["O", 0.9778, 0.9859, 0.6328], ["N", 0.5071, 0.0166, 0.9578], ["O", 0.1884, 0.8432, 0.6358], ["O", 0.6444, 0.073, 0.7394], ["O", 0.6054, 0.5722, 0.7527], ["Si", 0.9497, 0.086, 0.7016], ["O", 0.8493, 0.1676, 0.9653], ["Si", 0.9968, 0.3569, 0.7936], ["O", 0.5752, 0.3305, 0.7345], ["Si", 0.1381, 0.2191, 0.8344], ["N", 0.8345, 0.3719, 0.7326], ["O", 0.8006, 0.5355, 0.9108], ["Ta", 0.7534, 0.5009, 0.7478], ["N", 0.8265, 0.6458, 0.9626], ["O", 0.1039, 0.5948, 0.7071], ["O", 0.0068, 0.453, 0.6352], ["N", 0.2941, 0.3316, 0.8532], ["Si", 0.8426, 0.9949, 0.6467], ["Si", 0.8092, 0.2049, 0.7441], ["O", 0.4884, 0.0124, 0.6341], ["O", 0.1528, 0.937, 0.7736], ["Ta", 0.3316, 0.1601, 0.7832], ["Ta", 0.1005, 0.8935, 0.7312], ["O", 0.677, 0.9665, 0.9095], ["O", 0.8506, 0.2187, 0.7785], ["N", 0.5789, 0.6358, 0.6771], ["N", 0.4771, 0.3101, 0.814], ["O", 0.2891, 0.4991, 0.7132], ["O", 0.9237, 0.1786, 0.7266], ["N", 0.549, 0.4321, 0.8696], ["N", 0.0057, 0.5199, 0.9633], ["N", 0.4829, 0.1069, 0.7881], ["Ta", 0.9153, 0.4656, 0.6974], ["Ta", 0.6415, 0.5047, 0.6596], ["O", 0.4596, 0.4536, 0.6336], ["O", 0.209, 0.0966, 0.8927], ["O", 0.1368, 0.316, 0.9624], ["O", 0.8739, 0.3565, 0.8862], ["Ta", 0.6703, 0.7998, 0.8183], ["Si", 0.4629, 0.4264, 0.8379], ["N", 0.6832, 0.8716, 0.6327], ["O", 0.1872, 0.8955, 0.6945], ["N", 0.553, 0.7833, 0.7169]]}, "definitions": "The barrier for holes is the channel's valence edge less the insulator's, and that for electrons is the insulator's conduction edge less the channel's. By our own rule, the glass's valence edge passes over one filled level for every 20 anions, which in oxides usually puts it 0.2 to 0.7 eV under the highest, and with nitrogen can put it further. Its conduction edge passes over up to as many empty levels that are spread over fewer than ten atoms.", "run_times": ["r²SCAN and HSE06 on the channel's crystal (8 atoms): 8 s on 16 vCPUs (Intel Xeon).", "melt, quench and vibrations of the glass with PET-MAD, 6 runs (105 atoms): 1,956 to 2,543 s each on 4 vCPUs (AMD EPYC).", "r²SCAN relaxation of the glass in the DFT code, 6 runs (105 atoms): 209 to 774 s each on 16 vCPUs (Intel Xeon).", "levels of the glass in the DFT code, once with HSE06 and twice with dielectric-dependent PBE0, 6 runs (105 atoms): 257 to 499 s each on 16 vCPUs (Intel Xeon).", "melt and quench of the insulator on the channel with PET-MAD, 10 runs (283 atoms): 594 to 4,422 s each on 16 vCPUs (AMD EPYC, Intel Xeon).", "r²SCAN relaxation of the stack in the DFT code, 10 runs (379 atoms): 228 to 555 s each on 16 vCPUs (Intel Xeon)."]}